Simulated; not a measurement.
{"formula": "Mg2Pd4Pt3", "space_group": "C2/m", "property": "orbital make-up of the electronic states", "method": {"name": "r²SCAN, with Löwdin's projections of the states", "program": "our DFT code", "known_error": "In our tests on 61 crystals, our DFT code and VASP agreed within 0.05 eV on a centre and 1 point on a share nine times in ten, but another choice of orbitals often changes a share by 10 to 60% of itself, and typically moves a centre by 0.1 eV, or by 0.3 for an early metal's d and 0.7 for a metal's p."}, "notes": ["Our DFT code projects the states on free atoms' orbitals, made orthogonal by Löwdin's method, and our own script averages over energy, so counts and shares are approximate.", "A shell's centre is the mean energy of the middle 80% of its filled states, over all its element's atoms, and its marks are the means around their 10% and 90% points. Its count includes its share of the bonds, so a formally empty shell has one too.", "Energies are from the Fermi level, and states are counted down to −12 eV. A shell may have gaps between its marks, so its centre is a mean and needn't be a level. Weight in a distant band can pull a mark far out, and the centre too.", "Densities of states are of both spins, and are converged to about 5%, except beside narrow peaks and in dips. Those at the Fermi level are averaged over about 0.1 eV, so beside a steep edge they take in its tail.", "The rest of the states lies in shells that aren't named, such as most elements' outer s, or in no orbital, as between the atoms. Most metals' empty p shells aren't projected on, so their neighbours' counts and shares take in part of that weight.", "These states are calculated without spin–orbit coupling, which would split Pt 5d."], "values": {"filled_shells": {"Pd 4d": {"electrons_per_atom": 9.4, "centre_eV": -2.68, "lower_mark_eV": -4.8, "upper_mark_eV": -0.7}, "Pt 5d": {"electrons_per_atom": 9.1, "centre_eV": -2.93, "lower_mark_eV": -5.0, "upper_mark_eV": -0.6}}, "states_at_the_fermi_level_per_eV_per_atom": 0.82, "mean_states_per_eV_per_atom_in_ranges_from_the_fermi_level": {"−1.5 to 0 eV": 1.3, "−0.3 to 0 eV": 1.17, "0 to 0.3 eV": 0.54, "0 to 1.5 eV": 0.37}, "shares_at_the_fermi_level_percent": {"Pd 4d": 47, "Pt 5d": 43, "the rest": 10}, "states_at_the_fermi_level_per_eV_per_atom_of_its_element": {"Pd 4d": 0.87, "Pt 5d": 1.07}}, "structure": {"cell": {"a": 8.658, "b": 3.984, "c": 8.306, "beta": 106.79}, "sites": [["Mg", "4i", 0.3344, 0, 0.7798], ["Pd", "4i", 0.0034, 0, 0.667], ["Pd", "4i", 0.3332, 0, 0.1095], ["Pt", "2a", 0, 0, 0], ["Pt", "4i", 0.3335, 0, 0.4494]], "relaxed_in": "r²SCAN", "starting_structure": "a calculated one from the Alexandria database"}, "ground_state": {"method": "r²SCAN", "program": "our DFT code", "energy_above_hull_meV_per_atom": 36, "magnetic_order": "none"}, "notes_on_the_results": {"notes": ["Within 1.5 eV of the Fermi level the density of states, per eV and atom and averaged over about 0.1 eV, is highest (1.74) at −1.20 eV. Within 1.5 eV of the Fermi level it is lowest (0.29) at the upper end of that range."]}, "run_times": {"this_property": ["Our DFT code, r²SCAN single point with density of states (9 atoms, 500 k-points, 2,916-point k-mesh for the density of states): 48 s on 16 vCPUs (AMD EPYC)."]}}